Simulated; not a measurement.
{"formula": "LuHI2", "space_group": "P6_3/mmc", "property": "one free layer's structure and bands, and the energy to peel it off the crystal", "method": {"name": "r²SCAN+rVV10, with HSE06 for the gap that is marked so", "program": "dft", "known_error": "In our tests its exfoliation energies lay within the wide scatter of measurements for three crystals and 35% under the one measurement for a fourth, the gaps of 11 monolayers were on average a fifth narrower than tunnelling spectra give on a substrate (which itself narrows them), and the ionisation energies of three dichalcogenides were within 0.15 eV of the usual values on a substrate, so that with the narrow gaps their affinities came out 0.4 to 0.6 eV too large, while wide-gap BN's ionisation energy was 1.5 eV too small. Those tests were all without HSE06."}, "notes": ["Here k is in the reciprocal vectors of the layer's cell.", "The layer's other figures leave out spin–orbit coupling.", "The shortest contact between the crystal's layers is I–I.", "The layer was relaxed with about 14 Å of vacuum between its images, keeping its symmetry, and wasn't tested for distortions or unstable vibrations. Its cell is converged to about 0.3% by its stress, with any steps made between relaxations in fixed cells.", "The space group and the ground state are the bulk crystal's, as are the sizes of the errors in the later notes, though their warnings about the method hold for the layer too.", "The remaining notes are on the crystal's structure and ground state.", "The gap of a halide in r²SCAN+rVV10 is typically 25 to 35% too narrow, by our tests.", "With spin–orbit coupling a gap in r²SCAN+rVV10 is usually too narrow, so it needn't be nearer the real one than the gap without."], "caution": "Some of these results are doubtful; see the notes after them.", "values": {"exfoliation_energy_meV_per_Å2": 15.5, "exfoliation_energy_meV_per_atom": 51, "exfoliation_energy_from_a_better_stacking_meV_per_Å2": 15.8, "layer_band_gap_eV": 3.78, "layer_gap_is_direct": null, "layer_least_direct_gap_eV": 3.87, "layer_least_direct_gap_at": "a point near k = (0.09, 0.06)", "layer_band_gap_hse06_eV": 4.29, "layer_band_gap_with_spin_orbit_eV": 3.55, "layer_ionisation_energy_eV": 6.14, "layer_electron_affinity_eV": 2.36, "layer_magnetic_order": "none", "layer_thickness_between_outermost_nuclei_Å": 4.16, "layer_strain_when_freed_percent": 0.0, "layer_spacing_in_the_crystal_Å": 7.69, "shortest_contact_between_layers_Å": 4.19}, "structure": {"free_layer": {"layer_group_in_its_standard_setting": "p-6m2", "cell": {"a": 3.9, "b": 3.9, "gamma": 120.0}, "columns": ["element", "x", "y", "height_Å"], "atoms": [["Lu", 0.6667, 0.3333, 0.0], ["H", 0.3333, 0.6667, 0.0], ["I", 0.0, 0.0, -2.079], ["I", 0.0, 0.0, 2.079]], "relaxed_in": "r²SCAN+rVV10"}, "bulk_crystal": {"cell": {"a": 3.9, "c": 15.384}, "sites": [["Lu", "2b", 0, 0, 0.25], ["H", "2c", "1/3", "2/3", 0.25], ["I", "4f", "1/3", "2/3", 0.6148]], "relaxed_in": "r²SCAN+rVV10", "starting_structure": "a calculated one from the Alexandria database"}}, "ground_state": {"method": "r²SCAN+rVV10", "program": "dft", "energy_above_hull_meV_per_atom": 0, "magnetic_order": "none"}, "notes_on_the_results": {"notes": ["By an estimate from runs of rigid layers, whose atoms were then relaxed, the crystal would gain 0.4 meV/Å² by sliding its layers to another stacking.", "The layer's gap comes out indirect, with its valence top at a point near k = (0.07, 0.04) and its conduction bottom at a point 0.4 of the way from Γ to M, but by under 0.1 eV, too little for the method to settle.", "In HSE06, by the DFT code, at the same positions and without spin–orbit coupling, the layer's gap is 4.29 eV, indirect by 0.11 eV. The crystal's gap in HSE06 is 3.67 eV.", "In the DFT code's r²SCAN+rVV10, the layer's gap is 3.55 eV with spin–orbit coupling and 3.78 eV without."]}, "run_times": {"this_property": ["r²SCAN+rVV10 single point, 6 runs: from 8 s (4 atoms, 50 k-points, cell with vacuum) to 26 s (8 atoms, 72 k-points) on 4 vCPUs (Intel Xeon), summing to 79 s.", "r²SCAN+rVV10 relaxation in a fixed cell, 3 runs: from 12 s (4 atoms, 36 k-points, cell with vacuum, 2 steps) to 17 s (8 atoms, 72 k-points, 2 steps) on 4 vCPUs (Intel Xeon), summing to 42 s.", "r²SCAN+rVV10 single point with band energies, 6 runs (4 atoms, 36 k-points, cell with vacuum): from 17 s to 27 s (both of those: bands at 57 k-points) on 4 vCPUs (Intel Xeon), summing to 2.3 min.", "HSE06 single point with band energies, 2 runs (bands at 3 k-points): 12 s (4 atoms, 25 k-points, cell with vacuum) and 12 s (8 atoms, 50 k-points) on 16 vCPUs.", "r²SCAN+rVV10+SOC single point with band energies (4 atoms, 50 k-points, bands at 13 k-points, cell with vacuum): 9 s on 4 vCPUs (AMD EPYC).", "r²SCAN+rVV10+SOC single point with band energies (4 atoms, 50 k-points, with a search for the band edges over many further k-points, cell with vacuum): 8 s on 16 vCPUs (AMD EPYC).", "Together these used 26 vCPU-minutes."]}}